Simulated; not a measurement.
{"formula": "B4C", "space_group": "R-3m", "property": "sound speeds, the Debye temperature, and rough estimates of the thermal conductivity", "method": {"name": "Christoffel's equation for sound, starting from the crystal as relaxed in r²SCAN+rVV10", "program": "dft", "run_in": "r²SCAN+rVV10", "by_quantity": ["Debye temperature, longitudinal speed of sound, transverse speed of sound: r²SCAN+rVV10, from the elastic constants"], "in_general": "The elastic constants, from strained cells in the ground state's own method, give the speeds and the Debye temperature. Cahill's model gives the conductivity of a glass, and Slack's formula a rough one for the crystal, with no scattering calculated and the anharmonicity guessed from Poisson's ratio. In our test on 51 measured crystals, with r²SCAN's elastic constants, Slack's was typically off by a factor of 2.6, either way. The ground state's own program gives the stresses. Our own scripts fit the elastic constants to them, and apply the published formulas.", "caveats": ["This is the ideal B₁₂(CCC) structure that was first published. Real boron carbide has mostly B₁₁C icosahedra and C–B–C chains, and a model of that is calculated apart."]}, "values": {"longitudinal_sound_speed_of_a_polycrystal_in_km/s": 13.96, "shear_sound_speed_of_a_polycrystal_in_km/s": 8.67, "Debye_mean_of_the_sound_speeds_in_km/s": 9.52, "highest_sound_speed_in_any_direction_in_km/s": 14.82, "lowest_sound_speed_in_any_direction_in_km/s": 7.7, "acoustic_impedance_of_a_polycrystal_in_MRayl": 34.8, "Debye_temperature_from_the_elastic_constants_in_K": 1457, "least_lattice_thermal_conductivity_at_300_K_by_Cahill's_model_in_W/(m_K)": 1.87, "lattice_thermal_conductivity_at_300_K_by_Slack's_formula_in_W/(m_K)": 79.5}, "structure": {"cell": {"a": 5.628, "c": 12.067}, "sites": [["B", "18h", 0.108, 0.892, 0.3861], ["B", "18h", 0.1659, 0.8341, 0.1405], ["C", "3a", 0, 0, 0], ["C", "6c", 0, 0, 0.1099]], "relaxed_in": "r²SCAN+rVV10", "starting_structure": "a calculated one from the Materials Project"}, "notes_on_the_results": {"notes": ["Sound, from the elastic constants by the DFT code's r²SCAN+rVV10: in a polycrystal 13.96 km/s lengthwise and 8.67 in shear, from a bulk modulus of 236 GPa, a shear modulus of 188 GPa and a density of 2.49 g/cm³. Its acoustic impedance is 34.8 MRayl.", "The three waves' speeds in km/s are 14.50, 9.18 and 7.70 along a; 14.82, 7.85 and 7.85 along c. Over all directions they range from 7.70 to 14.82.", "Debye temperature: 1457 K, from a mean speed of 9.52 km/s, which is over the single crystal's directions and weights the slowest waves most.", "Cahill's model gives 1.87 W/(m K) at 300 K for the conductivity that its lattice would have as a glass, which is roughly the least that it could have.", "Slack's formula gives 79 W/(m K) at 300 K, for 15 atoms in the primitive cell and a Grüneisen parameter of 1.23, which is only guessed from Poisson's ratio, 0.19. No scattering of phonons was calculated."]}, "run_times": {"this_calculation": ["r²SCAN+rVV10 relaxation in a fixed cell for the elastic constants, 5 runs (15 atoms, 175 k-points): from 26 s (3 steps) to 76 s (5 steps) on 16 vCPUs (Intel Xeon), summing to 3.6 min."]}}